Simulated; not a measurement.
{"formula": "CsCu2Br3", "space_group": "Cmcm", "property": "large polarons", "method": {"name": "r²SCAN+rVV10, by Fröhlich's model and Feynman's solution of it, from the band masses, the Born charges and the vibrations at Γ, with the response to a field in r²SCAN", "program": "dft", "known_error": "In our tests on six simple semiconductors and halides, the electrons' coupling lay within 20% of the value that follows from measurements in five (listed by Devreese, arXiv:cond-mat/0004497) and was half of it in CuCl (whose measured phonon we took from memory), and holes, edges of d or f bands and compounds of Pb, Bi or Po weren't tested."}, "notes": ["Spin–orbit coupling is left out. Where an edge is made of the levels of Br, other than s levels, it can change that carrier's mass severalfold, and the other values change with the mass.", "Masses are in electron masses, at the polar phonons' energy from each band edge, and α is the Fröhlich coupling. The model leaves out short-range forces, which can trap a carrier whatever its α.", "The remaining notes are on the crystal's structure and ground state.", "r²SCAN binds monovalent Cu in halides too weakly against divalent Cu and the metal, by 0.3 to 0.5 eV for each Cu atom in our tests against measurement. So it makes the real CuCl, CuBr and CuI unstable, and halides with less Cu too stable.", "r²SCAN+rVV10 puts Cu's and Ag's filled d levels too high, so such a compound's gap is typically 1 to 2 eV too narrow, and can close."], "caution": "Some of these results are doubtful; see the notes after them.", "structure": {"cell": {"a": 9.556, "b": 12.222, "c": 5.733}, "sites": [["Cs", "4c", 0, 0.1679, 0.25], ["Cu", "8e", 0.365, 0, 0], ["Br", "4c", 0, 0.6316, 0.25], ["Br", "8g", 0.2201, 0.8839, 0.25]], "relaxed_in": "r²SCAN+rVV10", "starting_structure": "a measured one from the Crystallography Open Database"}, "values": {"electron_frohlich_coupling": null, "electron_polaron_binding_meV": null, "electron_polaron_mass_m_e": null, "hole_frohlich_coupling": null, "hole_polaron_binding_meV": null, "hole_polaron_mass_m_e": null, "mean_longitudinal_polar_phonon_meV": null}, "ground_state": {"method": "r²SCAN+rVV10", "program": "dft", "energy_above_hull_meV_per_atom": 1, "magnetic_order": "none"}, "notes_on_the_results": {"notes": ["A vibration at Γ is imaginary, at 40i cm⁻¹, so the crystal would distort. That vibration's kinetic energy is 67% Cu and 32% Br.", "ε∞ is 3.67. What follows is for the undistorted crystal, and leaves out any vibration that stays imaginary with the long wave's own field. By the others, 1/ε∞ − 1/ε₀, as a mean over directions, is 0.133. The longitudinal polar modes that screen most lie between 8 and 21 meV. Of all this, only ε∞ counts as a value.", "Electrons, at Γ: the conductivity mass is 0.34, and α uses ⟨√m⟩² = 0.34. Summed over the polar modes, α is 2.55, and with a mean phonon of 13 meV the length √(ħ/2mω) is 29.3 Å. The polaron is bound by 34.5 meV, and its mass is 0.56. None of these numbers for the electrons counts as a value, since the crystal would distort.", "Holes, at Γ: the conductivity mass is 1.8, and α uses ⟨√m⟩² = 1.9. Summed over the polar modes, α is 6.07, and with a mean phonon of 13 meV the length √(ħ/2mω) is 12.3 Å. The polaron is bound by 89.1 meV, and its mass is 18. The polaron's binding and mass are unsure, since so strongly coupled a carrier may well trap itself and hop, which a large polaron's model doesn't describe. None of these numbers for the holes counts as a value, since the crystal would distort.", "The remaining notes are on the crystal's structure and ground state.", "Its volume ends 5% smaller than in the measured structure from which it began, which is beyond the usual error."]}, "run_times": {"this_property": ["r²SCAN+rVV10 finite-difference Γ-point phonons with their ground state (12 atoms, 54 k-points): 56 s on 16 vCPUs (AMD EPYC).", "r²SCAN DFPT permittivity and Born charges with their ground state (12 atoms, 54 k-points, further k-points of its own for the field's response): 20 s on 16 vCPUs (AMD EPYC).", "r²SCAN+rVV10 single point with band energies (12 atoms, 32 k-points, bands at 56 k-points): 5 s on 16 vCPUs (AMD EPYC).", "Together these used 22 vCPU-minutes."]}}